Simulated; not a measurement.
{"formula": "Bi2ZnB2O7", "space_group": "Pba2", "property": "the electronic and static permittivities, Born charges and optical vibrations at Γ", "method": {"name": "the dielectric response, starting from the crystal as relaxed in LDA", "program": "our DFT code", "run_in": "LDA", "as_run": ["Our DFT code calculated the response to a field and the vibrations at Γ by perturbation theory in LDA, for the relaxed crystal."], "by_quantity": ["birefringence: LDA, of the electrons alone, at long wavelengths; in size", "refractive index: LDA, of the electrons alone, at long wavelengths"], "in_general": "Perturbation theory gives the electronic permittivity and, except in most magnets, the Born charges. Where it can't take the ground state's functional, another stands in. Harmonic vibrations give the ions' part. Against measurements, r²SCAN's electronic permittivity was typically 5% off (HSE06's 2%), at worst 31% high or 66% low, and the top frequency 3%. Across 120 crystals, r²SCAN's static permittivity was typically 4% off below 20, and 21% above. Our DFT code gives the electrons' response and force constants. A repeat uses VASP. Our own scripts take slopes where runs give only forces or Berry phases, impose symmetry and sum rules, find the modes, and apply Gonze and Lee's formulas."}, "notes": ["Our DFT code calculated the response to a field and the vibrations at Γ by perturbation theory in LDA, for the relaxed crystal."], "values": {"electronic_permittivity": 4.72, "static_permittivity": 19.1, "refractive_index": 2.172, "birefringence": 0.067, "lowest_optical_vibration_at_Γ_in_cm⁻¹": 50, "highest_vibration_at_Γ_without_the_longitudinal_shift_in_cm⁻¹": 1379, "highest_vibration_at_Γ_with_the_longitudinal_shift_in_cm⁻¹": 1424}, "structure": {"cell": {"a": 10.668, "b": 10.816, "c": 4.846}, "sites": [["Bi", "4c", 0.0121, 0.1841, 0], ["Bi", "4c", 0.1776, 0.5274, -0.0044], ["Zn", "4c", 0.2409, 0.2564, 0.5097], ["B", "4c", 0.0138, 0.6284, 0.4521], ["B", "4c", 0.1169, 0.9789, 0.5028], ["O", "2a", 0, 0, 0.6281], ["O", "2b", 0, 0.5, 0.36], ["O", "4c", 0.0197, 0.6405, 0.75], ["O", "4c", 0.0888, 0.298, 0.3274], ["O", "4c", 0.1291, 0.6748, 0.3088], ["O", "4c", 0.1352, 0.0191, 0.2428], ["O", "4c", 0.1984, 0.912, 0.6544], ["O", "4c", 0.1985, 0.1689, 0.8359]], "relaxed_in": "LDA", "starting_structure": "a measured one from the Crystallography Open Database"}, "notes_on_the_results": {"notes": ["Electronic permittivity ε∞, with the ions held: 4.86 along a, 4.57 along b and 4.71 along c, with a mean of 4.72. Well below the gap and above the vibrations, the mean gives a refractive index of 2.172, and the birefringence is 0.067.", "Born charges in e, as means over directions, with their range over an element's sites: Bi +4.17 to +4.40, Zn +2.20, B +2.37 to +2.57, O −2.38 to −2.12.", "Static permittivity, with the ions free and the cell held: 25.8 along a, 18.0 along b and 13.6 along c, with a mean of 19.1. Of the 14.4 that the ions add to the mean, 1.84 comes from the vibration at 99 cm⁻¹ (kinetic energy 41% Bi, 36% O and 19% Zn), 1.37 from that at 60 cm⁻¹ (88% Bi) and 1.17 from that at 125 cm⁻¹ (55% O and 41% Bi). The lowest vibration that adds 0.1 or more is at 59 cm⁻¹ (91% Bi), and adds 0.40. The polar vibrations' mean frequency, weighted by what each adds and taken over inverse squares, is 114 cm⁻¹.", "Optical vibrations at Γ, without the longitudinal shift, run from 50 to 1379 cm⁻¹, and number 141. The lowest one's kinetic energy is 51% Bi and 38% O, and the highest one's 74% B and 26% O. With the field that a long polar wave brings, the highest frequency in any direction is 1424 cm⁻¹."]}, "run_times": {"this_calculation": ["Our DFT code, LDA DFPT Γ-point phonons, permittivity and Born charges with their ground state (48 atoms, 36 k-points, 96-point k-mesh for the field's response in a reduced basis): 84 min on 16 vCPUs (AMD EPYC)."]}}